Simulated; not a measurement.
{"material": "amorphous SiO₂/largely crystalline HfO₂ with an oxide layer of 75% Ag and 25% Mo", "family": "dipole layers between amorphous silica and largely crystalline hafnia", "design": {"dopant": "Mo", "codopant": "Ag", "share": 75}, "added_cations_1e14_per_cm2": {"Ag": 5.44, "Mo": 1.81}, "method": "Learned potentials made this structure. NEP89 quenched the two films, and PET-MAD relaxed them, and then, with every mass set to 25 u, melted the middle of the stack at 5000 K, held it at 3200 K for 4.5 ps, cooled it to 1400 K in 9 ps and then to 100 K, and relaxed it. r²SCAN at 500 eV (PAW, Γ point, dipole correction) then relaxed it for up to 12 steps, towards 0.12 eV/Å. Atoms tagged 0 stayed where the potentials put them, and those tagged 2 moved as one body. The undoped stacks' and crystalline oxides' values were calculated beforehand in the DFT code, with the same PAW files. A threshold shift is the vacuum step of a blank, which is the same stack with a layer of HfO₂, less this stack's.", "check_against_measurements": "This method missed its check: for six elements, differences between mean shifts were 0.32 V off, where 0.25 was allowed and predicting no change gives 0.44. That supports a large change's direction, and not its size. The other quantities are unchecked. No measured shift was compared for Ag. No measured shift was compared for Mo.", "limits": "There is no silicon channel, gate metal or fixed charge, and the layer was put at the interface by hand. The potentials have no explicit long-range electrostatics. PET-MAD's energies favour large dipoles more than r²SCAN's do, so it probably exaggerates differences between layers. The slab's free faces can set its gap. The melt's height is fixed by an assumed volume for each oxide, which the added thickness mostly repeats.", "note": "This is one small glass. Its step scatters from glass to glass by 0.6 to 1.2 V, depending on the layer, so only the mean of many is a prediction. A state's shares are as the DFT code divides it among the atoms, and another division would give other shares.", "zero_of_the_shifts": "The blank only adds HfO₂ to HfO₂, which should shift nothing, yet its vacuum step lies 0.26 ± 0.05 V from that of the stack with no layer, for an unknown cause. So the zero of these shifts is unsure by about that much, and those from the blank were mostly more negative than the measured ones.", "threshold_shift_of_all_cells_V": {"mean": -0.892, "standard_error": 0.084, "cells": 124, "mean_from_the_stack_with_no_layer": -0.617}, "r2SCAN": {"vacuum_step_hafnia_less_silica_eV": 0.053, "slab_gap_eV": 1.425, "highest_filled_state_shares": {"Si": 0.0, "O": 0.94, "Hf": 0.05, "Ag": 0.01, "Mo": 0.0}, "lowest_empty_state_shares": {"Si": 0.02, "O": 0.35, "Hf": 0.01, "Ag": 0.02, "Mo": 0.6}, "threshold_shift_V": -1.886, "largest_force_left_eV_per_angstrom": 0.655, "dopants": {"Ag": {"effective_coordination_number": 2.66, "oxygen_bond_angstrom": 2.293, "share_of_its_oxygens_on_Si": 0.62, "share_of_its_oxygens_on_Hf": 0.31}, "Mo": {"effective_coordination_number": 4.02, "oxygen_bond_angstrom": 1.814, "share_of_its_oxygens_on_Si": 0.5, "share_of_its_oxygens_on_Hf": 0.3}}, "Si_O_Si_bridges": 41, "oxygens_on_one_Si": 14, "O_O_bonds": 0}, "structure_from_the_learned_potentials": {"cell_angstrom": [10.5, 10.5, 29.0], "elements": "Si O O O O Si O Si O O O O O O O O Si O O O O Si Si O Si Si Si Si O O O O O O O O O Si O O O Si Si O O O Si O Si Si Si Si O O Si O O O O O O O Si Si O O Si Si O Si O O Hf O O O Hf O O Hf O Hf Hf Hf O O O Hf Hf Hf O O O O O O O O O O O Hf O Hf Hf O O O Hf Hf O Hf O Hf O O O O O Hf Hf O O O O O Hf O O O O Hf Hf O Hf O O O O O O O Hf Hf Ag Ag Ag O Ag Mo O O O O Ag O Mo O Ag O O", "tags": "11111001100110100000000001110111011111111100100110011011011010110000000121211111112121121212121212212222112111111121222221222111221221112222122211111111111111111", "positions_angstrom": [[1.4, 8.671, 10.427], [6.41, 4.363, 11.42], [8.325, 6.693, 16.29], [2.729, 7.758, 10.571], [4.102, 0.236, 10.222], [8.188, 0.898, 6.696], [1.486, 5.811, 5.047], [3.898, 1.197, 11.56], [10.273, 4.352, 13.381], [5.612, 6.841, 7.044], [10.018, 4.666, 8.306], [9.814, 2.164, 11.898], [8.155, 2.966, 14.009], [2.063, 1.444, 7.667], [9.862, 6.661, 12.152], [3.98, 1.221, 5.718], [5.26, 0.381, 6.289], [0.76, 6.857, 7.362], [5.217, 0.581, 7.89], [10.128, 4.132, 5.8], [8.543, 2.496, 7.023], [6.962, 6.324, 7.842], [1.515, 7.2, 5.956], [6.756, 0.891, 5.884], [4.861, 9.972, 8.998], [2.665, 6.132, 10.763], [9.82, 2.894, 10.402], [8.794, 8.263, 16.48], [9.312, 0.175, 5.722], [4.946, 0.749, 12.719], [8.315, 3.39, 9.966], [4.091, 5.439, 10.937], [3.102, 7.544, 6.17], [0.205, 7.651, 9.906], [9.064, 8.044, 18.166], [0.932, 9.13, 11.897], [6.25, 9.437, 9.644], [9.63, 2.835, 13.469], [1.554, 10.093, 9.674], [0.01, 1.775, 9.386], [6.457, 5.323, 9.024], [5.399, 3.935, 17.122], [1.259, 4.335, 5.76], [4.125, 8.691, 8.305], [1.872, 5.59, 9.476], [7.865, 5.227, 6.977], [2.407, 1.551, 6.037], [8.396, 6.042, 10.357], [0.256, 5.225, 12.118], [0.943, 5.465, 8.183], [9.067, 4.085, 7.055], [7.709, 9.143, 9.043], [6.207, 2.516, 16.914], [0.387, 9.993, 7.586], [9.319, 7.322, 10.703], [7.517, 9.252, 16.615], [1.448, 0.438, 5.341], [8.536, 8.752, 10.44], [4.64, 4.328, 13.339], [7.754, 7.709, 8.275], [0.081, 4.272, 10.813], [8.077, 10.421, 8.041], [7.396, 4.751, 10.218], [4.792, 4.205, 11.757], [0.643, 8.482, 5.404], [5.111, 9.277, 5.965], [0.287, 9.986, 5.963], [4.492, 8.036, 6.848], [2.027, 2.975, 5.303], [0.948, 0.635, 8.587], [1.867, 4.512, 7.264], [4.208, 2.778, 11.182], [8.482, 9.685, 22.414], [3.667, 8.145, 18.203], [4.601, 9.678, 23.901], [6.123, 2.364, 19.754], [10.025, 0.837, 19.77], [10.015, 8.96, 15.732], [0.11, 1.757, 14.216], [2.415, 6.315, 18.513], [3.471, 9.672, 20.309], [4.784, 8.056, 19.819], [0.647, 0.924, 23.511], [2.245, 9.64, 18.534], [7.367, 0.936, 22.131], [1.378, 4.568, 18.37], [0.427, 0.235, 17.959], [5.898, 0.931, 23.525], [7.877, 6.14, 18.316], [3.239, 6.169, 22.42], [1.169, 7.873, 18.281], [1.792, 9.671, 23.939], [8.994, 4.366, 18.28], [4.601, 6.173, 23.902], [2.288, 4.363, 14.585], [1.793, 6.169, 23.939], [2.436, 9.97, 16.426], [7.046, 6.185, 23.953], [1.796, 2.67, 23.938], [3.615, 6.39, 20.13], [4.651, 4.429, 21.937], [0.649, 7.922, 23.516], [4.647, 0.926, 21.939], [0.648, 4.422, 23.515], [2.345, 2.772, 18.358], [6.453, 4.714, 18.129], [4.604, 2.681, 23.894], [0.851, 6.194, 20.12], [0.815, 0.546, 16.024], [10.317, 7.909, 19.88], [5.316, 4.748, 15.73], [4.629, 1.137, 19.918], [8.787, 6.21, 20.14], [10.339, 4.391, 19.817], [9.894, 0.936, 21.928], [3.274, 2.568, 20.293], [9.898, 7.93, 21.932], [4.651, 7.921, 21.942], [9.851, 9.685, 23.886], [5.898, 4.431, 23.527], [8.484, 6.185, 22.42], [3.395, 0.909, 18.314], [7.369, 7.933, 22.134], [7.047, 2.682, 23.947], [7.044, 9.683, 23.944], [8.718, 9.591, 20.258], [7.58, 2.782, 18.606], [5.786, 9.972, 19.383], [2.12, 0.921, 22.123], [9.852, 6.18, 23.893], [8.806, 2.701, 20.287], [8.482, 2.686, 22.416], [3.237, 9.672, 22.422], [9.378, 10.364, 12.794], [7.502, 9.555, 18.604], [0.809, 9.692, 20.128], [9.896, 4.433, 21.931], [2.125, 7.92, 22.13], [7.369, 4.438, 22.136], [2.121, 4.421, 22.125], [0.695, 2.482, 19.614], [9.855, 2.681, 23.888], [5.9, 7.929, 23.529], [3.237, 2.673, 22.417], [2.944, 8.436, 15.079], [7.875, 4.934, 14.981], [5.874, 2.383, 14.099], [6.564, 7.554, 18.958], [0.061, 7.783, 13.991], [3.608, 5.36, 14.91], [3.07, 6.045, 16.532], [1.65, 2.189, 16.569], [3.586, 6.817, 13.905], [1.763, 5.762, 12.078], [7.138, 0.272, 12.6], [1.346, 10.124, 14.153], [0.588, 0.318, 12.737], [3.973, 3.794, 17.809], [4.455, 0.968, 16.21], [2.26, 1.083, 11.987], [8.385, 0.93, 18.382]]}, "structure_after_r2SCAN": {"cell_angstrom": [10.5, 10.5, 29.0], "elements": "Si O O O O Si O Si O O O O O O O O Si O O O O Si Si O Si Si Si Si O O O O O O O O O Si O O O Si Si O O O Si O Si Si Si Si O O Si O O O O O O O Si Si O O Si Si O Si O O Hf O O O Hf O O Hf O Hf Hf Hf O O O Hf Hf Hf O O O O O O O O O O O Hf O Hf Hf O O O Hf Hf O Hf O Hf O O O O O Hf Hf O O O O O Hf O O O O Hf Hf O Hf O O O O O O O Hf Hf Ag Ag Ag O Ag Mo O O O O Ag O Mo O Ag O O", "tags": "11111001100110100000000001110111011111111100100110011011011010110000000121211111112121121212121212212222112111111121222221222111221221112222122211111111111111111", "positions_angstrom": [[1.425, 8.674, 10.421], [6.423, 4.36, 11.42], [8.555, 6.56, 16.371], [2.77, 7.774, 10.546], [4.116, 0.22, 10.23], [8.188, 0.898, 6.696], [1.486, 5.811, 5.047], [3.975, 1.177, 11.578], [10.4, 4.367, 13.396], [5.612, 6.841, 7.044], [10.018, 4.666, 8.306], [9.941, 2.163, 11.938], [8.386, 2.86, 14.115], [2.063, 1.444, 7.667], [9.874, 6.684, 12.166], [3.98, 1.221, 5.718], [5.26, 0.381, 6.289], [0.76, 6.857, 7.362], [5.217, 0.581, 7.89], [10.128, 4.132, 5.8], [8.543, 2.496, 7.023], [6.962, 6.324, 7.842], [1.515, 7.2, 5.956], [6.756, 0.891, 5.884], [4.861, 9.972, 8.998], [2.692, 6.15, 10.742], [9.883, 2.904, 10.455], [9.25, 8.053, 16.406], [9.312, 0.175, 5.722], [5.064, 0.756, 12.703], [8.37, 3.398, 10.026], [4.098, 5.417, 10.918], [3.102, 7.544, 6.17], [0.222, 7.668, 9.917], [9.576, 7.951, 18.117], [0.986, 9.137, 11.912], [6.254, 9.425, 9.625], [9.852, 2.816, 13.513], [1.563, 10.092, 9.665], [0.035, 1.791, 9.393], [6.489, 5.309, 9.026], [5.769, 3.93, 17.165], [1.259, 4.335, 5.76], [4.125, 8.691, 8.305], [1.883, 5.603, 9.466], [7.865, 5.227, 6.977], [2.407, 1.551, 6.037], [8.403, 6.066, 10.36], [0.279, 5.293, 12.133], [0.943, 5.465, 8.183], [9.067, 4.085, 7.055], [7.72, 9.139, 9.052], [6.505, 2.459, 17.056], [0.387, 9.993, 7.586], [9.343, 7.331, 10.743], [8.097, 9.194, 16.563], [1.448, 0.438, 5.341], [8.556, 8.762, 10.447], [4.628, 4.265, 13.312], [7.754, 7.709, 8.275], [0.128, 4.301, 10.84], [8.077, 10.421, 8.041], [7.431, 4.759, 10.236], [4.807, 4.179, 11.729], [0.643, 8.482, 5.404], [5.111, 9.277, 5.965], [0.287, 9.986, 5.963], [4.492, 8.036, 6.848], [2.027, 2.975, 5.303], [0.948, 0.635, 8.587], [1.867, 4.512, 7.264], [4.242, 2.754, 11.154], [9.038, 9.725, 22.415], [4.197, 8.203, 18.18], [5.157, 9.718, 23.901], [6.667, 2.4, 19.836], [10.534, 0.916, 19.746], [10.471, 8.373, 15.509], [0.447, 1.854, 14.272], [2.932, 6.337, 18.553], [3.998, 9.72, 20.289], [5.298, 8.119, 19.815], [1.203, 0.963, 23.512], [2.78, 9.699, 18.486], [7.923, 0.976, 22.132], [1.851, 4.608, 18.376], [1.005, 0.531, 17.852], [6.454, 0.971, 23.526], [8.327, 6.134, 18.387], [3.795, 6.209, 22.421], [1.702, 7.923, 18.275], [2.348, 9.711, 23.94], [9.468, 4.378, 18.319], [5.157, 6.212, 23.903], [2.346, 4.962, 14.578], [2.349, 6.208, 23.94], [2.994, 10.108, 16.374], [7.602, 6.224, 23.954], [2.352, 2.709, 23.939], [4.145, 6.451, 20.131], [5.207, 4.468, 21.938], [1.205, 7.961, 23.517], [5.203, 0.966, 21.94], [1.204, 4.461, 23.516], [2.894, 2.838, 18.472], [6.94, 4.712, 18.023], [5.16, 2.72, 23.895], [1.392, 6.249, 20.119], [1.529, 0.925, 15.998], [10.834, 7.949, 19.854], [5.556, 4.495, 15.656], [5.184, 1.148, 19.934], [9.334, 6.234, 20.177], [10.842, 4.449, 19.832], [10.45, 0.975, 21.928], [3.849, 2.609, 20.306], [10.454, 7.97, 21.933], [5.207, 7.96, 21.943], [10.407, 9.724, 23.886], [6.454, 4.471, 23.528], [9.04, 6.224, 22.421], [3.907, 0.983, 18.347], [7.925, 7.972, 22.135], [7.603, 2.722, 23.948], [7.6, 9.722, 23.945], [9.264, 9.617, 20.21], [8.057, 2.796, 18.618], [6.313, 10.023, 19.271], [2.676, 0.961, 22.124], [10.408, 6.219, 23.894], [9.323, 2.711, 20.277], [9.038, 2.725, 22.417], [3.793, 9.712, 22.422], [9.53, 10.426, 13.021], [8.052, 9.556, 18.55], [1.32, 9.776, 20.008], [10.452, 4.473, 21.932], [2.681, 7.959, 22.131], [7.925, 4.478, 22.137], [2.677, 4.46, 22.126], [1.24, 2.554, 19.697], [10.411, 2.721, 23.888], [6.456, 7.968, 23.53], [3.793, 2.712, 22.418], [3.848, 8.704, 15.089], [8.243, 4.78, 15.17], [6.076, 2.437, 14.049], [7.089, 7.593, 19.029], [1.444, 7.197, 14.442], [3.965, 5.462, 14.901], [3.641, 6.116, 16.565], [2.548, 2.439, 16.458], [4.266, 6.954, 13.982], [1.797, 5.849, 12.078], [7.296, 0.287, 12.724], [1.549, 10.086, 14.27], [0.761, 0.219, 12.873], [4.434, 4.04, 18.024], [5.042, 0.868, 16.21], [2.356, 1.039, 12.043], [8.878, 0.959, 18.355]]}, "run_times": ["melt and quench of 2 cells with the learned potential PET-MAD, 64 runs (161 atoms): 1,907 to 6,423 s each on 4 vCPUs (AMD EPYC, Intel Xeon).", "r²SCAN relaxation, 124 runs (161 atoms): 119 to 1,151 s each on 16 vCPUs (AMD EPYC, Intel Xeon).", "HSE06 single point, 4 runs (161 atoms): 482 to 932 s each on 16 vCPUs (AMD EPYC, Intel Xeon)."]}